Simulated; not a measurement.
{"formula": "CuNbO3F", "space_group": "P-1", "property": "relaxed structure and formation energy", "method": {"name": "r²SCAN", "program": "dft", "known_error": "On oxides and halides in our tests, it missed measured formation enthalpies by 0.07 eV per atom and volumes by 1% on average. Its competing phases and elements may have used any of our builds. Put on one zero, their energies agreed within 0.13 meV per atom in nine of ten, but about one magnetic run in fifty ended in another state."}, "notes": ["The hull is built from a list of measured and predicted phases of these elements, in the same method. Most of those were relaxed by a learned potential and then loosely by DFT, which in a few left the potential's cell as it was.", "In our tests the cohesive energies of 22 transition metals missed by 0.4 eV per atom on average, and a compound carries its elements' errors in proportion.", "A label such as O1 counts that element's sites, in the structure's order.", "The formation energy is relative to fcc Cu, bcc Nb, O₂ molecules and F₂ molecules.", "Our list of phases has no other structure of this formula, so none was compared.", "Its gap is called direct or indirect in the zone of the magnetic cell, which is twice as large as the crystal's primitive cell and folds its bands.", "r²SCAN can choose the wrong magnetic order, or give one to a crystal that really has none."], "caution": "Some of these results are doubtful; see the notes after them.", "structure": {"cell": {"a": 3.779, "b": 6.62, "c": 6.593, "alpha": 66.76, "beta": 86.75, "gamma": 81.34}, "sites": [["Cu", "2i", 0.2136, 0.3552, 0.1914], ["Nb", "2i", 0.2352, 0.1641, 0.7798], ["O", "2i", 0.1759, 0.3955, 0.8878], ["O", "2i", 0.2217, 0.3079, 0.4892], ["O", "2i", 0.2516, 0.9179, 0.1458], ["F", "2i", 0.3331, 0.85, 0.7588]], "relaxed_in": "r²SCAN", "before_relaxation": {"source": "a measured one from the Crystallography Open Database", "space_group": "P-1", "cell": {"a": 3.766, "b": 6.576, "c": 6.594, "alpha": 67.38, "beta": 87.39, "gamma": 82.02}, "sites": [["Cu", "2i", 0.2125, 0.3522, 0.1937], ["Nb", "2i", 0.2345, 0.1629, 0.7815], ["O", "2i", 0.1806, 0.396, 0.8862], ["O", "2i", 0.2178, 0.3049, 0.4942], ["O", "2i", 0.2517, 0.921, 0.1453], ["F", "2i", 0.3282, 0.848, 0.7577]]}}, "values": {"formation_energy_eV_per_atom": -2.295, "energy_above_hull_meV_per_atom": 27, "cohesive_energy_eV_per_atom": 5.58, "band_gap_eV": 1.75, "gap_is_direct": false, "least_direct_gap_eV": 1.81, "density_g_per_cm3": 4.95, "volume_Å3_per_atom": 12.49, "magnetic_order": "antiferromagnetic", "kind_of_order_is_decided_in_this_method": true, "net_moment_μB_per_formula_unit": 0.0, "dimensions_of_bonding": 3, "is_polar": false, "nearest_neighbours_Å": {"Nb–O": 1.77, "Cu–O": 1.86, "Cu–F": 1.97}, "neighbours": {"Cu": "3 O (1 at 1.86, 1 at 1.92 and 1 at 1.96 Å) and 2 F at 1.97 and 2.58 Å", "Nb": "5 O (4 at 1.77 to 1.98 and 1 at 2.32 Å) and 1 F at 2.11 Å [NbO₅F octahedron, uneven bonds, angles 73 to 105°]", "O1": "1 Nb at 1.91 Å and 2 Cu at 1.92 and 1.96 Å", "O2": "1 Nb at 1.77 Å and 1 Cu at 1.86 Å (Nb–O–Cu 159°)", "O3": "3 Nb (1 at 1.97, 1 at 1.98 and 1 at 2.32 Å, the nearest two 147° apart)", "F": "2 Cu at 1.97 and 2.58 Å and 1 Nb at 2.11 Å"}, "shortest_distances_of_other_pairs_Å": {"Cu–Cu": 2.89, "Nb–Nb": 3.4, "Cu–Nb": 3.41}, "lowest_mixture_of_other_formulas": [{"formula": "NbO2F", "space_group": "P3_121", "share_of_atoms": 0.667, "formation_energy_eV_per_atom": -3.098, "structure_is_from": "our own calculations"}, {"formula": "CuO", "space_group": "C2/c", "share_of_atoms": 0.333, "formation_energy_eV_per_atom": -0.771, "structure_is_from": "the Materials Project"}], "energy_above_that_mixture_meV_per_atom": 27}, "measured": ["Measured at an unlisted temperature: a = 3.766 Å, b = 6.576 Å, c = 6.594 Å, α = 67.38°, β = 87.39° and γ = 82.02° (Chemica Scripta 13, 197, 1979; COD 1530325). The relaxed volume is 0.4% larger. In the measured cell, the relaxed fractional coordinates put every atom within 0.04 Å of its measured place.", "Measured: volume 12.44 Å³/atom (diffraction)."], "notes_on_the_results": {"notes": ["DFT reaches this structure both by itself and after a learned potential has taken the relaxation's first steps. No distortion of lower symmetry was looked for, except any that an order of spins or orbitals brings, so the crystal may be unstable against one.", "Through its 3 O and 2 F, Cu shares an edge with 1 Cu, and corners with 2 Cu (Cu–F–Cu 112°) and 5 Nb. Through its 5 O and 1 F, Nb shares edges with 2 Nb, and corners with 5 Cu and 2 Nb (Nb–O–Nb 147°).", "The relaxed crystal is itself among the listed phases, one from the Materials Project, and the Materials Project or the COD lists a sample in its space group.", "Without a U, the gap in r²SCAN of a compound with moments on an open d shell can be several times too narrow."]}, "run_times": {"relaxation_and_ground_state": ["r²SCAN single point, 12 runs: from 11 s (12 atoms, 72 k-points, light settings) to 2.4 min (24 atoms, 168 k-points, spin-polarised) on 4 vCPUs, summing to 5.7 min.", "r²SCAN single point, 15 runs (spin-polarised, light settings): from 7 s to 11 s (both of those: 24 atoms, 36 k-points) on 16 vCPUs (AMD EPYC), summing to 2.2 min.", "r²SCAN single point, 2 runs (spin-polarised): 3 s (24 atoms, 168 k-points) and 4 s (12 atoms, 336 k-points) on one H100 GPU.", "r²SCAN relaxation, 2 runs (12 atoms, spin-polarised): 16 s (48 k-points, 5 steps) and 30 s (72 k-points, 7 steps) on 4 vCPUs (Intel Xeon 6975P-C).", "r²SCAN single point with band energies (24 atoms, 168 k-points, bands at 124 k-points, spin-polarised): 4 s on one H100 GPU.", "r²SCAN single point with band energies (24 atoms, 168 k-points, bands at 81 k-points, spin-polarised): 40 s on 16 vCPUs (Intel Xeon).", "r²SCAN single point with band energies (24 atoms, 168 k-points, bands at 30 k-points, spin-polarised): 72 s on 4 vCPUs (Intel Xeon 6975P-C).", "Together these used 76 vCPU-minutes and 12 s of an H100."]}}